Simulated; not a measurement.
{"formula": "La2CoRhGe4", "space_group": "Amm2", "property": "orbital make-up of the electronic states", "method": {"name": "r²SCAN, with Löwdin's projections of the states", "program": "our DFT code", "known_error": "In our tests on 61 crystals, our DFT code and VASP agreed within 0.05 eV on a centre and 1 point on a share nine times in ten, but another choice of orbitals often changes a share by 10 to 60% of itself, and typically moves a centre by 0.1 eV, or by 0.3 for an early metal's d and 0.7 for a metal's p."}, "notes": ["Our DFT code projects the states on free atoms' orbitals, made orthogonal by Löwdin's method, and our own script averages over energy, so counts and shares are approximate.", "A shell's centre is the mean energy of the middle 80% of its filled states, over all its element's atoms, and its marks are the means around their 10% and 90% points. Its count includes its share of the bonds, so a formally empty shell has one too.", "Energies are from the Fermi level, and states are counted down to −12 eV, or −17 for La 5d, Ge 4s and Ge 4p. A shell may have gaps between its marks, so its centre is a mean and needn't be a level. Weight in a distant band can pull a mark far out, and the centre too.", "Densities of states are of both spins, and are converged to about 5%, except beside narrow peaks and in dips. Those at the Fermi level are averaged over about 0.1 eV, so beside a steep edge they take in its tail.", "The rest of the states lies in shells that aren't named, such as most elements' outer s, or in no orbital, as between the atoms. Most metals' empty p shells aren't projected on, so their neighbours' counts and shares take in part of that weight.", "The d shell of La is wide enough to take in part of the neighbours' states, so its weight in the filled states and at the Fermi level can be too high.", "The f shell of La is empty in the free atom, so its count is mixed in from other states, and its weight in the filled states and at the Fermi level depends much on the projection."], "caution": "The crystal's structure or ground state is in some doubt; see the notes after the results.", "values": {"filled_shells": {"La 5d": {"electrons_per_atom": 2.2, "centre_eV": -2.58, "lower_mark_eV": -8.4, "upper_mark_eV": -0.4}, "La 4f": {"electrons_per_atom": 0.2, "centre_eV": -1.68, "lower_mark_eV": -5.3, "upper_mark_eV": -0.2}, "Co 3d": {"electrons_per_atom": 7.9, "centre_eV": -1.67, "lower_mark_eV": -3.3, "upper_mark_eV": -0.5}, "Rh 4d": {"electrons_per_atom": 8.4, "centre_eV": -2.71, "lower_mark_eV": -4.7, "upper_mark_eV": -1.1}, "Ge 4s": {"electrons_per_atom": 1.4, "centre_eV": -8.74, "lower_mark_eV": -10.4, "upper_mark_eV": -4.5}, "Ge 4p": {"electrons_per_atom": 2.8, "centre_eV": -2.96, "lower_mark_eV": -6.7, "upper_mark_eV": -0.7}}, "states_at_the_fermi_level_per_eV_per_atom": 0.42, "mean_states_per_eV_per_atom_in_ranges_from_the_fermi_level": {"−1.5 to 0 eV": 0.82, "−0.3 to 0 eV": 0.56, "0 to 0.3 eV": 0.38, "0 to 1.5 eV": 0.39}, "shares_at_the_fermi_level_percent": {"Ge 4p": 29, "La 5d": 25, "Co 3d": 22, "Rh 4d": 11, "La 4f": 4, "Ge 4s": 4, "the rest": 5}, "states_at_the_fermi_level_per_eV_per_atom_of_its_element": {"La 5d": 0.42, "La 4f": 0.069, "Co 3d": 0.75, "Rh 4d": 0.37, "Ge 4s": 0.029, "Ge 4p": 0.24}}, "structure": {"cell": {"a": 4.285, "b": 4.356, "c": 17.152}, "sites": [["La", "2a", 0, 0, 0], ["La", "2b", 0.5, 0, 0.2173], ["Co", "2a", 0, 0, 0.7885], ["Rh", "2b", 0.5, 0, 0.4263], ["Ge", "2a", 0, 0, 0.3533], ["Ge", "2a", 0, 0, 0.6534], ["Ge", "2b", 0.5, 0, 0.5678], ["Ge", "2b", 0.5, 0, 0.8534]], "relaxed_in": "r²SCAN", "starting_structure": "a calculated one from the Open Quantum Materials Database"}, "ground_state": {"method": "r²SCAN", "program": "our DFT code", "energy_above_hull_meV_per_atom": 0, "magnetic_order": "antiferromagnetic"}, "notes_on_the_results": {"notes": ["Within 1.5 eV of the Fermi level the density of states, per eV and atom and averaged over about 0.1 eV, is highest (1.02) at the lower end of that range. Within 1.5 eV of the Fermi level it is lowest (0.31) at +1.30 eV.", "The remaining notes are on the crystal's structure and ground state.", "Only some starts reach its moments, and DFT often gives such a metal moments that the real one lacks, so this one's may not be real."]}, "run_times": {"this_property": ["Our DFT code, r²SCAN single point with density of states (16 atoms, 144 k-points, 968-point k-mesh for the density of states, spin-polarised): 5.4 min on 16 vCPUs (AMD EPYC)."]}}